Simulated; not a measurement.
{"formula": "ZrS", "space_group": "P-6m2", "property": "band gap", "method": {"name": "HSE06, without phonons or spin–orbit coupling", "program": "dft", "known_error": "In our tests HSE06 closed several narrow gaps, of up to 0.3 eV, and an optical one of 0.75 eV. A zero can also be false where the real crystal has a lower symmetry."}, "notes": ["The calculation keeps the crystal's symmetry, so it could miss a gap that needs orbitals or charges to order, or atoms to pair."], "values": {"band_gap_eV": 0.0}, "measured": ["Measured on ZrS (NaCl type, Fm-3m): band gap 0 eV (a metal, no gap)."], "structure": {"cell": {"a": 3.455, "c": 3.462}, "sites": [["Zr", "1a", 0, 0, 0], ["S", "1d", "1/3", "2/3", 0.5]], "relaxed_in": "r²SCAN", "starting_structure": "a calculated one from the Alexandria database"}, "ground_state": {"method": "r²SCAN", "program": "dft", "energy_above_hull_meV_per_atom": 0, "band_gap_eV": 0.0, "magnetic_order": "none"}, "notes_on_the_results": {"notes": ["The valence and conduction bands overlap, by at least 0.30 eV."]}, "run_times": {"this_property": ["HSE06 single point with band energies (2 atoms, 8×8×8 k-mesh, bands at 8 k-points): 32 s on 16 vCPUs (AMD EPYC)."]}}